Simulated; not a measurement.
{"formula": "FeRh2Pt", "space_group": "Pmm2", "property": "magnetic ground state among collinear orders", "method": {"name": "r²SCAN", "program": "dft", "known_error": "On metals of V to Ni other than oxides and halides in our tests, it told rightly whether a magnet has a net moment or is an antiferromagnet in 82 of 96, made strong magnets' net moments 14% too large on average, and gave moments to 13 of 22 that have no magnetic order. Its competing phases and elements may have used any of our builds. Put on one zero, their energies agreed within 0.13 meV per atom in nine of ten, but about one magnetic run in fifty ended in another state."}, "notes": ["The moments are spins alone, and a site's is that within a sphere whose radius is about 0.4 of its atom's shortest bond.", "A label such as Rh1 counts that element's sites, in the structure's order.", "The values with spin–orbit coupling rest on a further run, with no atom moved and the spins started along c. All the others leave it out.", "Moments that are too large can reverse the polarisation's sign, as they do in iron.", "r²SCAN puts the magnetic metals Cr, Fe and Co too low in energy beside many of their compounds, so one that has been made can seem unstable, most of all where that element is among its competing phases.", "In our tests r²SCAN made most magnetic metals' net moments too large, a few by over half. A weak moment can be several times too large, and even a large one may not be real."], "caution": "Some of these results are doubtful; see the notes after them.", "structure": {"cell": {"a": 2.722, "b": 3.769, "c": 5.422}, "sites": [["Fe", "1a", 0, 0, 0], ["Rh", "1a", 0, 0, 0.4857], ["Rh", "1d", 0.5, 0.5, 0.2495], ["Pt", "1d", 0.5, 0.5, 0.7522]], "relaxed_in": "r²SCAN", "starting_structure": "a calculated one from the Alexandria database"}, "values": {"magnetic_order": "ferromagnetic", "kind_of_order_is_decided_in_this_method": true, "net_moment_μB_per_formula_unit": 4.06, "magnetisation_T": 0.85, "site_moments_μB": {"Fe": 3.36, "Rh1": 0.24, "Rh2": 0.34, "Pt": 0.26}, "spin_polarisation_at_fermi_level_percent": -7, "with_spin_orbit": {"sizes_of_spin_moments_μB": {"Fe": 3.35, "Rh": {"from": 0.24, "to": 0.34}, "Pt": 0.25}, "net_spin_moment_μB_per_formula_unit": 4.03}, "without_it_on_the_same_k_points": {"sizes_of_spin_moments_μB": {"Fe": 3.36, "Rh": 0.29, "Pt": 0.26}, "net_spin_moment_μB_per_formula_unit": 4.06}, "list_of_orders": [{"order": "parallel spins", "energy_meV_per_magnetic_atom": 0}, {"order": "spins opposed in none of the Fe–Fe pairs at 2.72 Å, none at 3.77 Å and all at 5.42 Å", "energy_meV_per_magnetic_atom": 9.9}, {"order": "spins opposed in none of the Fe–Fe pairs at 2.72 Å, all at 3.77 Å and none at 5.42 Å", "energy_meV_per_magnetic_atom": 14.6}, {"order": "spins opposed in all of the Fe–Fe pairs at 2.72 Å, none at 3.77 Å and none at 5.42 Å", "energy_meV_per_magnetic_atom": 35}]}, "ground_state": {"method": "r²SCAN", "program": "dft", "energy_above_hull_meV_per_atom": 86}, "notes_on_the_results": {"notes": ["By their coarse meshes of k-points, the list's energies can be several meV off.", "The polarisation is averaged over about 0.1 eV, and is negative since it favours the minority spin.", "The crystal lies 86 meV per atom above another structure of this formula, one from OQMD in space group P4/mmm.", "This is the lowest state found from 13 collinear starts. The list's distances and energies, per Fe, are from rougher runs with fewer k-points, on the structure relaxed from parallel spins. With the two compared states relaxed and with the full k-points, the best other state lies 10.8 meV per Fe higher. The list leaves out further states, from +35 up."]}}